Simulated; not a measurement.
{"formula": "CoAu2F8", "space_group": "C2/m", "property": "magnetic ordering temperature, exchange couplings and magnons", "method": {"name": "r²SCAN linear response, with a classical Monte Carlo", "program": "The DFT code and UppASD 6.0.2"}, "notes": ["These values belong to the calculated collinear order, which may well not be the real one, and another order would have others.", "The spins are turned slightly, with all the electrons free to relax, and the energy is mapped on E = −Σ J e·e over pairs of unit vectors, so a positive J favours parallel spins.", "The response leaves out the U with which the crystal was relaxed.", "The model leaves out anisotropy, which can hold a collinear order against a small gain.", "The Curie–Weiss temperature is much rougher than an ordering temperature, and can have the wrong sign where couplings compete.", "A coupling's neighbours are the number of such pairs that an atom of its first site has, on average.", "An element's sites are numbered as they come in the structure.", "The values leave out spin–orbit coupling.", "The remaining notes are on the crystal's structure and ground state.", "r²SCAN+U+rVV10 can choose the wrong magnetic order, or give one to a crystal that really has none."], "caution": "Some of these results are doubtful; see the notes after them.", "structure": {"cell": {"a": 10.289, "b": 6.798, "c": 4.195, "beta": 105.75}, "sites": [["Co", "2a", 0, 0, 0], ["Au", "4i", 0.3633, 0, 0.7558], ["F", "4i", 0.1079, 0, 0.7382], ["F", "4i", 0.3676, 0, 0.2625], ["F", "8j", 0.1296, 0.2111, 0.2492]], "relaxed_in": "r²SCAN+U+rVV10 (U = 2.3 eV on Co)", "starting_structure": "a calculated one from the Alexandria database"}, "values": {"curie_temperature_K": null, "mean_field_temperature_K": null, "curie_weiss_temperature_K": -5.4, "model_keeps_the_order": false, "magnon_bandwidth_meV": null, "mean_spins_with_what_they_induce_μB": {"Co": 3.63}, "chief_couplings": [{"pair": "Co–Co", "distance_Å": 4.2, "neighbours": 2, "J_meV": 1.24}, {"pair": "Co–Co", "distance_Å": 6.17, "neighbours": 4, "J_meV": 0.19}, {"pair": "Co–Co", "distance_Å": 6.63, "neighbours": 4, "J_meV": -0.16}, {"pair": "Co–Co", "distance_Å": 6.8, "neighbours": 2, "J_meV": -3.59}, {"pair": "Co–Co", "distance_Å": 7.99, "neighbours": 4, "J_meV": 0.35}, {"pair": "Co–Co", "distance_Å": 8.21, "neighbours": 4, "J_meV": 0.16}]}, "ground_state": {"method": "r²SCAN+U+rVV10", "program": "dft", "energy_above_hull_meV_per_atom": 131, "magnetic_order": "ferromagnetic", "kind_of_order_is_decided_in_this_method": false}, "notes_on_the_results": {"notes": ["An oxide or a halide without a gap is often a false metal, whose couplings can be far from the real crystal's.", "In this calculation it is a metal. The moment on F1 (0.26 μB) counts as induced, and not as a spin. Induced moments are by Hirshfeld's partitioning.", "All of one atom's couplings add up to: Co −1.39 meV. The model fades them out between 12 and 24 Å, and each sum is of the faded ones, though the chief couplings are given whole. Couplings that aren't listed change these sums markedly.", "Cooled in UppASD, the model ends in a spiral with a period of about 12 Å, 4.9 meV per spin below this order. In that state the Co–Co pairs at 6.80 Å that are parallel in this order have a mean cosine of −1.00, and the Co–Co pairs at 7.99 Å that are parallel in this order have a mean cosine of −0.44.", "In a classical Monte Carlo (UppASD) the cooled state orders at 12 K, against 32 K in mean field. Since that state isn't the collinear order that was calculated, neither of its temperatures is given as a value. Couplings from small turns may not hold so far from the calculated order, so they suggest only that turning some spins would lower it.", "The response is on a k-mesh of 720 points, with a smearing of 0.1 eV.", "A metal's distant couplings converge slowly. In our test on 142 metals of up to 16 atoms, by the force theorem, a k-mesh 1.5 times as fine, with the couplings faded out by 36 Å, changed the mean-field temperature by a median 1%. It changed those stiffnesses and magnon speeds that we would give as values by a median 3%, and one in ten by over 14%, and it reversed the order's stability against small turns in 9 of the metals.", "The remaining notes are on the crystal's structure and ground state.", "The crystal lies 131 meV per atom above another structure of this formula, one built by analogy with a form of NiAu₂F₈, in space group P2_1/c.", "The magnetic order is undecided, since the lowest states are too close to rank with confidence.", "The crystal comes out as a metal with its U, which suits insulators: a U favours moments, and an order of charges or orbitals that would open a gap can be missed."]}, "run_times": {"this_property": ["r²SCAN single point (11 atoms, 112 k-points, spin-polarised, light settings): 27 s on 4 vCPUs (AMD EPYC).", "r²SCAN single point with exchange couplings (11 atoms, 720 k-points, spin-polarised): 17 min on 8 vCPUs (Intel Xeon).", "UppASD, classical Heisenberg Monte Carlo temperature scan with the model's ground state (1 spin and 200 couplings per cell, supercells of some thousands of spins): 4.8 min on 2 vCPUs (AMD EPYC).", "Together these used 2.4 vCPU-hours."]}}